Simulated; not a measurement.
{"formula": "Ag2CrBr6", "space_group": "P-1", "property": "magnetic ground state among collinear orders", "method": {"name": "r²SCAN+U+rVV10 (U = 1 eV on Cr)", "program": "dft", "known_error": "On oxides and halides with a U in our tests, it told rightly whether a magnet has a net moment or is an antiferromagnet in 158 of 184, missed measured ordered moments by 0.3 μB on average, and gave an order to 10 of 11 that really have none. Its competing phases and elements may have used any of our builds. Put on one zero, their energies agreed within 0.13 meV per atom in nine of ten, but about one magnetic run in fifty ended in another state."}, "notes": ["The moments are spins alone, and a site's is that within a sphere whose radius is about 0.4 of its atom's shortest bond.", "A label such as Br1 counts that element's sites, in the structure's order.", "The polarisation is averaged over about 0.1 eV."], "caution": "Some of these results are doubtful; see the notes after them.", "structure": {"cell": {"a": 6.653, "b": 6.671, "c": 7.146, "alpha": 117.37, "beta": 90.73, "gamma": 117.46}, "sites": [["Ag", "2i", 0.3261, 0.6644, 0.9937], ["Cr", "1a", 0, 0, 0], ["Br", "2i", 0.1004, 0.8767, 0.2549], ["Br", "2i", 0.2157, 0.828, 0.7489], ["Br", "2i", 0.3753, 0.4567, 0.2309]], "relaxed_in": "r²SCAN+U+rVV10 (U = 1 eV on Cr)", "starting_structure": "a calculated one, made by putting other elements into a structure from the Materials Project or the Crystallography Open Database and relaxing it with the learned potential PET-OMat"}, "values": {"magnetic_order": "ferromagnetic", "kind_of_order_is_decided_in_this_method": false, "net_moment_μB_per_formula_unit": 2.0, "magnetisation_T": 0.097, "site_moments_μB": {"Ag": -0.16, "Cr": 2.92, "Br1": -0.12, "Br2": -0.11, "Br3": -0.13}, "spin_polarisation_at_fermi_level_percent": 82, "whole_band_gap_of_the_insulating_spin_eV": 2.92, "list_of_orders_from_another_structure_or_filling": [{"order": "parallel spins", "energy_meV_per_magnetic_atom": 0}, {"order": "spins opposed in 2/3 of the Cr–Cr pairs at 6.73 Å and 1/3 at 7.18 Å", "energy_meV_per_magnetic_atom": 22}, {"order": "spins opposed in none of the Cr–Cr pairs at 6.73 Å and all at 7.18 Å", "energy_meV_per_magnetic_atom": 25}, {"order": "spins opposed in 2/3 of the Cr–Cr pairs at 6.73 Å and half at 7.18 Å", "energy_meV_per_magnetic_atom": 27}]}, "ground_state": {"method": "r²SCAN+U+rVV10", "program": "dft", "energy_above_hull_meV_per_atom": 25}, "notes_on_the_results": {"notes": ["By their coarse meshes of k-points, the list's energies can be several meV off.", "The runs in the list of orders had another structure, spin state or filling of the orbitals than the ground state, so their energies don't measure the coupling of its spins.", "The crystal's relaxation began in space group R-3 with 9 atoms in the primitive cell, and didn't keep that symmetry.", "The magnetic order is undecided, since the lowest states are too close to rank with confidence. One of them has opposed spins and no net moment, and the values are for another.", "This is the lowest state found from 16 collinear starts. The list's distances and energies, per Cr, are from rougher runs with fewer k-points, on the structure to which parallel spins first relaxed. With the two compared states relaxed and with the full k-points, the best other state lies 1.0 meV per Cr higher. The list leaves out further states, from +29 up.", "Parallel spins gain 38 meV per Cr on leaving the crystal's symmetry, under which the electrons share a degenerate level's orbitals equally. That comes from filling some of those orbitals rather than others, together with the distortion, and mostly from the filling if the atoms hardly move.", "The electrons with a U may settle in several states, and this is the lowest that a search found in this cell. A run that starts from free atoms' orbitals, with high parallel spins, ends instead in another metallic state. That lies 3 meV per atom above the lowest state that a search of the orbitals finds, with both on a starting guess that a learned potential had relaxed and DFT hadn't.", "It is a half-metal, with its gap in the minority spin. The polarisation's average reaches an edge of that gap, so the polarisation isn't a half-metal's 100% in the other spin, and the crystal may only be near one.", "The crystal comes out as a metal with its U, which suits insulators: a U favours moments, and an order of charges or orbitals that would open a gap can be missed."]}}